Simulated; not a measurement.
{"formula": "Sc5TaN6", "space_group": "C2/m", "property": "orbital make-up of the electronic states", "method": {"name": "r²SCAN, with Löwdin's projections of the states", "program": "our DFT code", "known_error": "In our tests on 61 crystals, our DFT code and VASP agreed within 0.05 eV on a centre and 1 point on a share nine times in ten, but another choice of orbitals often changes a share by 10 to 60% of itself, and typically moves a centre by 0.1 eV, or by 0.3 for an early metal's d and 0.7 for a metal's p."}, "notes": ["Our DFT code projects the states on free atoms' orbitals, made orthogonal by Löwdin's method, and our own script averages over energy, so counts and shares are approximate.", "A shell's centre is the mean energy of the middle 80% of its filled states, over all its element's atoms, and its marks are the means around their 10% and 90% points. Its count includes its share of the bonds, so a formally empty shell has one too.", "What a shell has below the lowest energy that is counted, as in the 2s bands of N, O and F, is left out, so its count can be short.", "Energies are from the Fermi level, and states are counted down to −12 eV. A shell may have gaps between its marks, so its centre is a mean and needn't be a level. Weight in a distant band can pull a mark far out, and the centre too.", "Densities of states are of both spins, and are converged to about 5%, except beside narrow peaks and in dips. Those at the Fermi level are averaged over about 0.1 eV, so beside a steep edge they take in its tail.", "The rest of the states lies in shells that aren't named, such as most elements' outer s, or in no orbital, as between the atoms. Most metals' empty p shells aren't projected on, so their neighbours' counts and shares take in part of that weight.", "The d shell of Sc is wide enough to take in part of the neighbours' states, so its weight in the filled states and at the Fermi level can be too high.", "These states are calculated without spin–orbit coupling, which would split Ta 5d."], "values": {"filled_shells": {"Sc 3d": {"electrons_per_atom": 1.5, "centre_eV": -4.16, "lower_mark_eV": -6.2, "upper_mark_eV": -0.9}, "Ta 5d": {"electrons_per_atom": 2.9, "centre_eV": -5.04, "lower_mark_eV": -6.4, "upper_mark_eV": -1.3}, "N 2p": {"electrons_per_atom": 4.2, "centre_eV": -4.62, "lower_mark_eV": -6.2, "upper_mark_eV": -3.2}}, "states_at_the_fermi_level_per_eV_per_atom": 0.19, "mean_states_per_eV_per_atom_in_ranges_from_the_fermi_level": {"−1.5 to 0 eV": 0.11, "−0.3 to 0 eV": 0.18, "0 to 0.3 eV": 0.23, "0 to 1.5 eV": 0.3}, "shares_at_the_fermi_level_percent": {"Sc 3d": 56, "Ta 5d": 23, "N 2p": 18, "the rest": 3}, "states_at_the_fermi_level_per_eV_per_atom_of_its_element": {"Sc 3d": 0.26, "Ta 5d": 0.55, "N 2p": 0.069}}, "structure": {"cell": {"a": 5.466, "b": 9.466, "c": 5.465, "beta": 109.47}, "sites": [["Sc", "2a", 0, 0, 0], ["Sc", "4g", 0, 0.3321, 0], ["Sc", "4h", 0, 0.1665, 0.5], ["Ta", "2d", 0, 0.5, 0.5], ["N", "4i", 0.2584, 0, 0.744], ["N", "8j", 0.2429, 0.3384, 0.7435]], "relaxed_in": "r²SCAN", "starting_structure": "a calculated one from the Alexandria database"}, "ground_state": {"method": "r²SCAN", "program": "our DFT code", "energy_above_hull_meV_per_atom": 8, "magnetic_order": "none"}, "notes_on_the_results": {"notes": ["Within 1.5 eV of the Fermi level the density of states, per eV and atom and averaged over about 0.1 eV, is highest (0.40) at the upper end of that range. Within 1.5 eV of the Fermi level it is lowest (0.034) at the lower end of that range."]}, "run_times": {"this_property": ["Our DFT code, r²SCAN single point with density of states (12 atoms, 448 k-points, 2,925-point k-mesh for the density of states): 25 s on 16 vCPUs (AMD EPYC)."]}}